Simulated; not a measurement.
{"formula": "Y2AgGe", "space_group": "Amm2", "property": "plasma frequency and Fermi velocity", "method": {"name": "r²SCAN", "program": "The DFT code and BoltzTraP2 26.3.1", "known_error": "In our tests on 28 metals, its plasma frequencies missed the measured ones by 13% in the median and were mostly too high, most of all in the magnets Fe and FeSn, at 1.7 and 2.6 times the measured."}, "notes": ["BoltzTraP2 interpolated the bands from 342 irreducible k-points. The sums over the Fermi surface are at 300 K, without spin–orbit coupling. The plasma frequency is Drude's, unscreened. All electrons are taken to have one mean free path λ, which isn't calculated. Correlations that make electrons heavier are left out."], "values": {"plasma_frequency_eV": 2.53, "rms_fermi_velocity_1e5_m_per_s": 3.77, "resistivity_times_mean_free_path_1e-16_ohm_m2": 30.4, "lowest_plasma_frequency_eV": 1.83, "highest_plasma_frequency_eV": 3.51, "resistivity_times_mean_free_path_along_best_axis_1e-16_ohm_m2": 17.4, "resistivity_times_mean_free_path_along_worst_axis_1e-16_ohm_m2": 48.4}, "structure": {"cell": {"a": 4.287, "b": 4.11, "c": 10.97}, "sites": [["Y", "2a", 0, 0, 0], ["Y", "2b", 0.5, 0, 0.2763], ["Ag", "2a", 0, 0, 0.7164], ["Ge", "2b", 0.5, 0, 0.553]], "relaxed_in": "r²SCAN", "starting_structure": "a calculated one from the Open Quantum Materials Database"}, "ground_state": {"method": "r²SCAN", "program": "dft", "energy_above_hull_meV_per_atom": 59, "magnetic_order": "none"}, "notes_on_the_results": {"notes": ["The plasma frequency is 3.51 eV along b, 1.90 along a and 1.83 along c, with a root mean square of 2.53. On their own k-mesh, these sums have 0.42 states per eV and atom at the Fermi level.", "The resistivity times λ is 17.4 × 10⁻¹⁶ Ω m² along b, 48.2 along c and 48.4 along a, with a harmonic mean of 30.4."]}, "run_times": {"this_property": ["r²SCAN single point with band energies, 3 runs (4 atoms, 480 k-points): from 9 s (bands at 150 k-points) to 15 s (bands at 320 k-points) on 4 vCPUs (AMD EPYC), summing to 36 s.", "BoltzTraP2, band interpolation and Boltzmann transport, 2 runs (4 atoms, 5 bands): 2 s (150 irreducible k-points) and 3 s (342 irreducible k-points) on 4 vCPUs (AMD EPYC).", "Together these used 2.7 vCPU-minutes."]}}